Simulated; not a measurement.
{"formula": "Ni0.254Pd0.746", "space_group": "Fm-3m", "property": "random alloy", "of": {"alloy": "Ni1-xPdx", "x": 0.746}, "method": {"name": "r²SCAN on a special quasirandom cell of 63 atoms, at 0 K and without the entropy of mixing", "program": "The DFT code, and icet 4.0 for the arrangement", "known_error": "In our tests on eight alloys of two metals, the mixing energy missed the measured or fitted one by 17 meV per atom on average, and by 48 in Cu–Au."}, "notes": ["The cell's spins were started in the ferromagnetic order that was found for Pd, but any on Ni as they lie in Ni. No other start was tried, so a lower state may exist, and a real alloy's spins may be disordered. The mixing energy is taken from each end member's own lowest state, which for Ni is ferromagnetic.", "In our tests on metals, r²SCAN made strong magnets' moments 14% too large on average, and gave moments to many that have no magnetic order, which can also shift a mixing energy.", "The distances are means over each shared site's 12 nearest atoms.", "Our list of phases has no other structure of this formula, so none was compared."], "structure": {"cell": {"a": 3.834}, "sites": [[{"Ni": 0.254, "Pd": 0.746}, "4a", 0, 0, 0]], "relaxed_in": "r²SCAN", "starting_structure": "one between the relaxed Ni and Pd, both begun in the structure of Ni, which is a measured one from the Crystallography Open Database"}, "values": {"mixing_energy_meV_per_atom": 7.6, "interaction_parameter_eV_per_shared_site": 0.04, "formation_energy_eV_per_atom": 0.008, "net_spin_moment_μB_per_atom": 0.49, "mean_sizes_of_spin_moments_in_atomic_spheres_μB": {"Pd": 0.3, "Ni": 1.16}, "density_g_per_cm3": 11.12, "volume_Å3_per_atom": 14.09, "volume_above_vegards_law_percent": 2.5, "mean_nearest_neighbour_distances_Å": {"Ni–Ni": 2.69, "Ni–Pd": 2.68, "Pd–Pd": 2.74}}, "ground_state": {"method": "r²SCAN", "program": "dft", "energy_above_hull_meV_per_atom": 30}, "notes_on_the_results": {"notes": ["Among measured and predicted phases the hull is of NiPd3 (P4/mmm) and Ni in its lowest form, and lies 22 meV per atom below the end members in this structure, from which the mixing energy is taken.", "The mixing energy takes the end members on the cell's own k-points, and would be 7.6 meV per atom with them on their usual meshes. In our tests on small cells of metals, the k-points left errors of up to 4 meV per atom in the mixing energy.", "The structure is the supercell's average, in Ni's symmetry, and the atoms lie up to 0.18 Å from its sites. A learned potential took the relaxation's first steps, and DFT finished it.", "The formation energy is relative to fcc Pd (ferromagnetic in r²SCAN, unlike the real metal; the moments lower it by about 10 meV per atom) and ferromagnetic fcc Ni."]}, "run_times": {"this_property": ["r²SCAN single point, 22 runs: from 1 s (1 atom, 9×9×9 k-mesh, spin-polarised) to 2.9 min (1 atom, 7,560 k-points, spin-polarised) on 4 vCPUs, summing to 6.4 min.", "r²SCAN single point (63 atoms, 120 k-points, spin-polarised): 5.1 h on 32 vCPUs (AMD EPYC).", "r²SCAN relaxation, 6 runs: from 8 s (1 atom, 18×18×18 k-mesh, spin-polarised, 4 steps) to 24 s (2 atoms, 4,000 k-points, spin-polarised, 5 steps) on 4 vCPUs, summing to 84 s.", "r²SCAN relaxation, 2 runs (spin-polarised): 27 s (2 atoms, 10,976 k-points, 5 steps) and 15 h (63 atoms, 60 k-points, 6 steps) on 16 vCPUs.", "r²SCAN single point with band energies, 2 runs (1 atom, spin-polarised): 10 s (27×27×27 k-mesh, bands at 572 k-points) and 10 s (24×24×24 k-mesh, bands at 413 k-points) on 4 vCPUs (Intel Xeon).", "The learned potential PET-MAD, first guess at the structure, which DFT may not use (1 atom): 13 s on 4 vCPUs (Intel Xeon).", "The learned potential PET-OMat, relaxations of the shaken end members, with the choice of their supercell (63 atoms): 35 s on 4 vCPUs (Intel Xeon).", "icet and the learned potential PET-OMat, search for a special quasirandom structure, and its relaxation to start DFT from (63 atoms): 33 s on 4 vCPUs (Intel Xeon).", "r²SCAN relaxation, with its SCF unconverged (63 atoms, 60 k-points, spin-polarised): 3.5 h on 16 vCPUs (AMD EPYC).", "r²SCAN relaxation, out of memory (63 atoms, 60 k-points, spin-polarised): 10 s on 32 vCPUs (AMD EPYC).", "Together these used 468 vCPU-hours.", "Its runs, timed or not, include those on its pure end members."]}}